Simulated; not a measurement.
{"formula": "NaSn", "space_group": "I4_1/acd", "property": "effective masses", "method": {"name": "r²SCAN without spin–orbit coupling or phonons, as the bare bands' conductivity masses, averaged over each edge's carriers at 300 K", "program": "The DFT code and BoltzTraP2 26.3.1", "known_error": "In our tests against HSE06 with spin–orbit coupling, r²SCAN's mean masses were 8% off for the electrons of 12 semiconductors and 13% off for the holes of nine, which were mostly too light."}, "notes": ["A carrier's mass is the harmonic mean over directions.", "The distance to the next band is the least at one k-point, among the states within 0.1 eV of the edge.", "Spin–orbit coupling splits a degenerate valence top, and can make the holes' density-of-states mass lighter.", "Coordinates of k are in the reciprocal axes of the conventional cell.", "The remaining notes are on the crystal's structure and ground state.", "A real form can lie above another if it is made at high pressure or temperature. DFT can also misrank two forms, as r²SCAN puts rutile above anatase, and hcp Co above bcc."], "caution": "The crystal's structure or ground state is in some doubt; see the notes after the results.", "structure": {"origin_choice": 2, "cell": {"a": 10.44, "c": 17.43}, "sites": [["Na", "16e", 0.1252, 0, 0.25], ["Na", "16f", 0.128, 0.378, 0.125], ["Sn", "32g", 0.07, 0.1253, 0.4357]], "relaxed_in": "r²SCAN", "starting_structure": "a measured one from the Crystallography Open Database"}, "values": {"electron_mass_mₑ": 0.53, "electron_masses_by_direction_mₑ": {"in the ab plane": 0.43, "along c": 0.98}, "electron_density_of_states_mass_mₑ": 1.6, "effective_density_of_conduction_states_at_300_K_per_cm3": 5.1e+19, "conduction_bottom_at": "near k = (0.47, 0.47, 0)", "distance_to_the_next_conduction_band_eV": 0.0, "hole_mass_mₑ": 0.26, "hole_masses_by_direction_mₑ": {"in the ab plane": 0.3, "along c": 0.2}, "hole_density_of_states_mass_mₑ": 0.4, "effective_density_of_valence_states_at_300_K_per_cm3": 6.2e+18, "valence_top_at": "zone-boundary point k = (0, 0, 1)", "distance_to_the_next_valence_band_eV": 0.0}, "ground_state": {"method": "r²SCAN", "program": "dft", "energy_above_hull_meV_per_atom": 8, "magnetic_order": "none"}, "notes_on_the_results": {"notes": ["Two bands meet at the valence top, to within 5 meV.", "The remaining notes are on the crystal's structure and ground state.", "The crystal lies 8 meV per atom above another structure of this formula, one from our own calculations in space group I4_1/a.", "At its size, the gap in r²SCAN is typically 20 to 40% too narrow, by our tests, and can be under half the real one."]}, "run_times": {"this_property": ["r²SCAN single point with band energies, 6 runs (32 atoms, 3×3×3 k-mesh): from 19 s (bands at 12 k-points) to 3.5 min (bands at 320 k-points) on 16 vCPUs, summing to 12 min.", "r²SCAN single point with band energies (32 atoms, 3×3×3 k-mesh, bands at 1 k-point): 29 s on 4 vCPUs (AMD EPYC).", "BoltzTraP2, band interpolation and Boltzmann transport (32 atoms, 10 bands, 566 irreducible k-points): 7 s on 4 vCPUs (AMD EPYC).", "Together these used 3.4 vCPU-hours."]}}